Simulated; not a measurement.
{"formula": "Rb2ReBr5F", "space_group": "I4mm", "property": "relaxed structure and formation energy", "method": {"name": "r²SCAN+rVV10", "program": "dft"}, "notes": ["A learned potential took the relaxation's first steps, and DFT finished it. No distortion of lower symmetry was looked for, except any that an order of spins or orbitals brings, so the crystal may be unstable against one.", "The values with spin–orbit coupling rest on a further run, with no atom moved and the spins started along c. All the others leave it out.", "The hull is built from a list of measured and predicted phases of these elements, in the same method. Most of those were relaxed by a learned potential and then loosely by DFT, which in a few left the potential's cell as it was.", "In our tests the cohesive energies of 22 transition metals missed by 0.4 eV per atom on average, and a compound carries its elements' errors in proportion.", "A label such as Br1 counts that element's sites, in the structure's order.", "The formation energy is relative to bcc Rb, hcp Re, solid Br₂ and F₂ molecules.", "Our list of phases has no other structure of this formula, so none was compared.", "Its gap is called direct or indirect in the zone of the magnetic cell, which is twice as large as the crystal's primitive cell and folds its bands.", "Without a U, the gap in r²SCAN+rVV10 of a compound with moments on an open d shell can be several times too narrow.", "The magnetic orders were compared without spin–orbit coupling, which is strong on Re, and can change which is lowest.", "r²SCAN+rVV10 can choose the wrong magnetic order, or give one to a crystal that really has none."], "structure": {"cell": {"a": 7.353, "c": 10.092}, "sites": [["Rb", "4b", 0, 0.5, 0], ["Re", "2a", 0, 0, 0.2484], ["Br", "2a", 0, 0, 0.0007], ["Br", "8c", 0.2422, 0.2422, 0.2512], ["F", "2a", 0, 0, 0.4415]], "relaxed_in": "r²SCAN+rVV10", "before_relaxation": {"source": "a calculated one from the Alexandria database", "space_group": "I4mm", "cell": {"a": 7.619, "c": 10.472}, "sites": [["Rb", "4b", 0, 0.5, 0], ["Re", "2a", 0, 0, 0.2476], ["Br", "2a", 0, 0, 0.0068], ["Br", "8c", 0.2358, 0.2358, 0.2513], ["F", "2a", 0, 0, 0.4364]]}}, "values": {"formation_energy_eV_per_atom": -1.451, "energy_above_hull_meV_per_atom": 36, "cohesive_energy_eV_per_atom": 3.45, "band_gap_eV": 1.68, "gap_is_direct": false, "least_direct_gap_eV": 1.72, "density_g_per_cm3": 4.72, "volume_Å3_per_atom": 30.31, "magnetic_order": "antiferromagnetic", "kind_of_order_is_decided_in_this_method": true, "net_moment_μB_per_formula_unit": 0.0, "formation_energy_with_spin_orbit_eV_per_atom": -1.442, "band_gap_with_spin_orbit_eV": 1.59, "dimensions_of_bonding": 3, "is_polar": true, "nearest_neighbours_Å": {"Re–F": 1.95, "Re–Br": 2.5, "Rb–Br": 3.62}, "neighbours": {"Rb": "10 Br (4 at 3.62, 4 at 3.63 and 2 at 3.68 Å)", "Re": "1 F at 1.95 Å and 5 Br (1 at 2.50 and 4 at 2.52 Å) [ReFBr₅ octahedron]", "Br1": "1 Re at 2.50 Å and 4 Rb at 3.68 Å", "Br2": "1 Re at 2.52 Å and 4 Rb (2 at 3.62 and 2 at 3.63 Å)", "F": "1 Re at 1.95 Å"}, "shortest_distances_of_other_pairs_Å": {"Rb–F": 3.72}, "lowest_mixture_of_other_formulas": [{"formula": "Rb2ReBr6", "space_group": "Fm-3m", "share_of_atoms": 0.833, "formation_energy_eV_per_atom": -1.222, "structure_is_by_analogy": true}, {"formula": "Rb2ReF6", "space_group": "P-3m1", "share_of_atoms": 0.167, "formation_energy_eV_per_atom": -2.814, "structure_is_from": "the Materials Project"}], "energy_above_that_mixture_meV_per_atom": 36}, "notes_on_the_results": {"on_the_method": {"known_error": "On compounds with a large volume per atom in our tests, it missed measured formation enthalpies by 0.06 eV per atom and volumes by 1.7% on average. Its competing phases and elements may have used any of our builds. Put on one zero, their energies agreed within 0.13 meV per atom in nine of ten, but about one magnetic run in fifty ended in another state."}}, "run_times": {"relaxation_and_ground_state": ["The learned potential PET-MAD, first guess at the structure, which DFT may not use (9 atoms): 16 s on 4 vCPUs (AMD EPYC).", "r²SCAN+rVV10 single point, 8 runs: from 9 s (9 atoms, 45 k-points, light settings) to 25 s (9 atoms, 5×5×5 k-mesh, spin-polarised) on 4 vCPUs (Intel Xeon), summing to 2.2 min.", "r²SCAN+rVV10 single point, 3 runs (18 atoms, spin-polarised): from 5 s to 11 s (both of those: 32 k-points, light settings) on 16 vCPUs, summing to 24 s.", "r²SCAN+rVV10 relaxation (9 atoms, 45 k-points, spin-polarised, 5 steps): 9 s on 16 vCPUs (Intel Xeon).", "r²SCAN+rVV10 single point with band energies, 3 runs (18 atoms, spin-polarised): from 15 s (16 k-points, bands at 12 k-points) to 40 s (72 k-points, bands at 43 k-points) on 16 vCPUs, summing to 71 s.", "r²SCAN+rVV10+SOC single point with band energies (18 atoms, 16 k-points, bands at 12 k-points): 39 s on 16 vCPUs (Intel Xeon).", "Together these used 48 vCPU-minutes."]}}